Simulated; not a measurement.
{"formula": "MoPd4Pt4", "space_group": "I4/mmm", "property": "optical response and colour of a metal", "method": {"name": "r²SCAN", "program": "dft", "known_error": "In our tests on 21 metals, its reflectance near 633 nm missed the measured one by 4 percentage points in the median, but by 19 to 28 in copper, TiN and AuAl₂, and in an earlier test by 38 in VN."}, "notes": ["The spectrum is that of independent particles, without local fields or spin–orbit coupling. The free electrons' damping isn't calculated, but taken as 0.1 eV. The transitions between bands are smeared by 0.1 eV, and their lifetimes, which would smooth peaks and dips, are left out.", "A reflectance is a flat surface's at normal incidence, and the colour is that of its mirror reflection in daylight. They and ε are means over polarisations. The film is free-standing and has that mean ε, and the sunlight is AM1.5G. The sphere is far smaller than the wavelength, and a value for a range is a mean over photon energy.", "The lowest plasmon is taken as the first energy at which ε₁ rises through zero with an ε₂ under 2, or under 5 if that zero is sharp."], "structure": {"cell": {"a": 8.318, "c": 3.902}, "sites": [["Mo", "2a", 0, 0, 0], ["Pd", "8h", 0.3383, 0.3383, 0], ["Pt", "8i", 0.3279, 0, 0]], "relaxed_in": "r²SCAN", "starting_structure": "a calculated one, made by putting other elements into a structure from the Materials Project or the Crystallography Open Database and relaxing it with the learned potential PET-OMat"}, "values": {"unscreened_plasma_energy_of_free_electrons_eV": 4.74, "least_unscreened_plasma_energy_over_polarisations_eV": 4.5, "polarisation_of_plasmon_and_onset": "along c", "lowest_plasmon_eV": null, "interband_onset_eV": null, "reflectance_percent": {"450 nm": 72, "550 nm": 72, "633 nm": 73, "650 nm": 72}, "permittivity_at_633_nm": {"ε1": -18, "ε2": 42}, "interband_ε2": {"0.5 eV": 109, "0.75 eV": 88, "1 eV": 67, "1.25 eV": 70, "1.5 eV": 51, "2 eV": 40, "3 eV": 15, "5 eV": 5.3}, "plasmonic_quality_−ε1/ε2_at_633_nm": 0.43, "colour_CIELAB": {"L*": 88, "a*": 0, "b*": 0, "C*": 0}, "sunlight_absorbed_by_an_opaque_piece_percent": 27, "daylight_through_a_10_nm_film_percent": 10, "width_of_hyperbolic_range_eV": 0.0, "absorption_of_a_small_sphere_in_water_um2_per_um3": {"400 to 700 nm": 8.1, "700 to 1350 nm": 2.4}, "mean_interband_ε2_from_800_to_2500_nm": 75}, "ground_state": {"method": "r²SCAN", "program": "dft", "energy_above_hull_meV_per_atom": 9, "magnetic_order": "none"}, "notes_on_the_results": {"notes": ["The free electrons' plasma energy is 4.74 eV (4.5 across c and 5.2 along c). The plasmon is given for light polarised along c, where the crystal conducts best. That polarisation's ε₁ first rises through zero at 8.20 eV, but with an ε₂ of 2.8 that is too damped to count as a plasmon. With such a loss a zero counts only if its width is under a fifth of its energy, and this one's width is more than that energy. That polarisation has no plasmon up to 24 eV.", "For light polarised along c, the ε₂ of the transitions between bands is already over 1 at 0.3 eV, the lowest energy that is looked at, so no onset is given.", "At 633 nm, depending on the polarisation, it reflects 73% across c and 71% along c, a contrast of 2 points.", "The absorption of a small sphere of it in water has no strong, clear peak between 0.5 and 5 eV, but rises to 97 μm² per μm³ by 5 eV. The sphere's plasmon needs ε₁ near −3.5 and a small ε₂.", "From 1.04 eV to 1.21 eV, ε₁ is negative for one polarisation and positive for another. But to count as hyperbolic it has to be larger in size than ε₂ in both, and no such range is 0.05 eV wide. Within that stretch it comes nearest at 1.12 eV, where ε is 3.9 + 70i across c and −11 + 70i along c.", "The remaining notes are on the crystal's structure and ground state.", "Another structure of this formula, one from Alexandria in space group I4/mmm too but with its atoms arranged differently, lies 8 meV per atom below the crystal."]}, "run_times": {"this_property": ["r²SCAN single point with independent-particle optics (9 atoms, 648 k-points, 168 bands, k·p interpolation between the k-points): 3.0 min on 4 vCPUs (AMD EPYC)."]}}